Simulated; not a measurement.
{"material": "Ga(010) on B-ended ScB₂(11−21) (aluminium diboride structure)", "family": "metal films on borides", "design": {"metal": "Ga(010)", "substrate": "ScB2(11-21):B"}, "interface": "Ga(010) on B-ended ScB₂(11−21) (aluminium diboride structure)", "metal_structure": "α-gallium", "model": "A clean film on a clean face, at 0 K. It is strained to a common cell with at least six of its atoms to a layer, and never to a smaller one or a multiple of that, even where the two lattices match, so it usually meets the face at many different sites. The work of adhesion is the work to part them, or twice the metal's surface energy if that is less. The contact angle follows from it by the Young–Dupré equation.", "method": "r²SCAN+rVV10 with PAW at 450 eV, in the DFT code. The learned potential PET-MAD searched for the face's reconstruction and the film's placing, and DFT relaxed the lowest that it found, with the ceramic's lower half held and the film's outer layers rigid. There is no dipole correction. Each material's crystal and surface energy, and an insulator's band edges, were calculated once beforehand, and aren't among this design's timed runs.", "check_against_measurements": {"summary": "The work of adhesion was compared with published wetting, mostly read at second hand (Samsonov 1973, Passerone 2006 and 2007, and others). Nearly all is of liquid drops, whose works were divided by 0.78, the median ratio of the liquids' measured tensions to the calculated surface energies. On 18 pairs, changes were 1.21 J/m² off, against 1.36 for predicting none. All 18 were calculated to wet fully, though 13 were measured at over 90°, perhaps on oxidised faces. Each value is then twice the metal's surface energy, whatever the substrate. With one disputed pair, Cu on TiB₂, the method is no better than predicting no change. The height is unchecked. Those pairs are all on TiB₂, ZrB₂ and HfB₂, so the other borides are unchecked, as are films of Sb, Bi and compounds.", "properties": {"work of adhesion": {"bar": "missed, with an error in a change of 1.21 J/m² where at most 0.45 was allowed, and 55% of signs right where 80% were needed", "least_change_taken_as_resolved": "1.3 J/m²"}}}, "warnings": ["This face's ending names its highest atoms, or an ionic crystal's highest cation, which needn't make up its whole outer plane."], "caution": "Some of these results are doubtful; see the notes after them.", "work_of_adhesion_J_per_m2": 2.33, "work_to_part_J_per_m2": 2.33, "work_to_part_before_sides_relax_J_per_m2": 3.05, "work_to_part_by_PET_MAD_J_per_m2": 2.32, "given_back_as_sides_relax_J_per_m2": {"film": 0.29, "ceramic": 0.43}, "contact_angle_degrees": 40, "metal_surface_energy_J_per_m2": 1.32, "ceramic_surface_energy_mean_of_both_faces_J_per_m2": 3.21, "first_layer_above_highest_ceramic_atom_angstrom": 1.81, "first_layer_to_nearest_ceramic_atom": {"Ga–B": {"least_angstrom": 2.08, "mean_angstrom": 2.21, "film_atoms": 6, "film_atoms_near_the_least": 5, "near_means_within_angstrom": 0.35}, "Ga–Sc": {"least_angstrom": 2.71, "mean_angstrom": 2.96, "film_atoms": 6, "film_atoms_near_the_least": 4, "near_means_within_angstrom": 0.35}}, "in_the_top_angstrom_of_a_cell_of_the_bare_face": "2 B and 1 Sc", "area_angstrom2": 62.8, "film_principal_strains": [0.0499, -0.0041], "angle_as_laid_between_film_shortest_in_plane_bond_and_face_shortest_repeat_degrees": 15.5, "k_mesh": [5, 2, 1], "crystals": ["ScB₂ is indexed in P6/mmm, with a = 3.139 Å, c = 3.518 Å, as DFT relaxed it. It started from the Crystallography Open Database's entry 1510831, which PET-MAD relaxed first.", "Ga is indexed in Cmce, with a = 4.461 Å, b = 7.564 Å, c = 4.491 Å, as DFT relaxed it."], "structure_relaxed_by_PET_MAD": {"cell_angstrom": [[4.715, 0.0, 0.0], [-0.023, 13.328, 0.0], [0.0, 0.0, 29.775]], "elements": ["B", "B", "B", "B", "B", "B", "Sc", "Sc", "Sc", "B", "B", "B", "B", "B", "B", "Sc", "Sc", "Sc", "B", "B", "B", "B", "B", "B", "Sc", "Sc", "Sc", "B", "B", "B", "B", "B", "B", "Sc", "Sc", "Sc", "B", "B", "B", "B", "B", "B", "Sc", "Sc", "Sc", "B", "B", "B", "B", "B", "B", "Sc", "Sc", "Sc", "Ga", "Ga", "Ga", "Ga", "Ga", "Ga", "Ga", "Ga", "Ga", "Ga", "Ga", "Ga", "Ga", "Ga", "Ga", "Ga", "Ga", "Ga", "Ga", "Ga", "Ga", "Ga", "Ga", "Ga", "Ga", "Ga", "Ga", "Ga", "Ga", "Ga", "Ga", "Ga", "Ga", "Ga", "Ga", "Ga"], "positions_angstrom": [[3.608, 13.213, 13.224], [1.916, 4.098, 13.217], [0.303, 8.745, 13.254], [1.339, 10.072, 13.255], [4.6, 1.232, 13.177], [2.792, 5.543, 13.321], [1.178, 12.552, 12.868], [4.209, 3.68, 12.559], [2.62, 8.084, 12.77], [2.35, 10.56, 11.946], [0.826, 1.663, 11.83], [3.858, 6.097, 11.983], [3.429, 12.06, 11.956], [1.842, 3.116, 11.835], [0.209, 7.584, 11.982], [4.686, 10.028, 11.231], [3.152, 1.122, 11.203], [1.518, 5.553, 11.234], [4.45, 12.41, 10.51], [2.876, 3.521, 10.456], [1.282, 7.961, 10.531], [2.333, 9.442, 10.522], [0.799, 0.536, 10.479], [3.897, 5.003, 10.498], [2.084, 11.849, 9.796], [0.521, 2.963, 9.743], [3.64, 7.409, 9.802], [3.379, 9.817, 9.064], [1.823, 0.932, 9.064], [0.244, 5.374, 9.064], [4.425, 11.298, 9.064], [2.868, 2.412, 9.064], [1.289, 6.855, 9.064], [1.04, 9.25, 8.363], [4.199, 0.364, 8.363], [2.619, 4.807, 8.363], [0.762, 11.668, 7.606], [3.921, 2.782, 7.606], [2.341, 7.225, 7.606], [1.804, 13.145, 7.607], [0.248, 4.26, 7.607], [3.383, 8.702, 7.607], [3.119, 11.11, 6.86], [1.563, 2.225, 6.86], [4.698, 6.668, 6.86], [4.503, 9.096, 6.289], [2.946, 0.211, 6.289], [1.367, 4.654, 6.289], [0.766, 10.481, 6.289], [3.925, 1.596, 6.289], [2.345, 6.038, 6.289], [0.547, 12.925, 5.5], [3.706, 4.04, 5.5], [2.126, 8.483, 5.5], [5.645, 2.59, 14.546], [7.052, 6.458, 15.242], [6.698, 10.656, 15.188], [8.031, 4.021, 15.169], [8.759, 8.594, 15.189], [8.047, 13.159, 15.272], [4.41, 1.718, 16.689], [4.575, 6.251, 16.65], [4.28, 10.784, 16.627], [6.033, 4.105, 16.745], [6.176, 8.515, 16.692], [5.901, 12.852, 16.671], [6.871, 4.056, 19.068], [6.864, 8.499, 19.068], [6.856, 12.941, 19.068], [8.431, 1.835, 19.068], [8.423, 6.277, 19.068], [8.415, 10.72, 19.068], [4.514, 4.056, 20.493], [4.506, 8.499, 20.493], [4.498, 12.941, 20.493], [6.074, 1.835, 20.493], [6.066, 6.277, 20.493], [6.058, 10.72, 20.493], [6.875, 1.835, 22.85], [6.867, 6.277, 22.85], [6.86, 10.72, 22.85], [8.427, 4.056, 22.85], [8.419, 8.499, 22.85], [8.412, 12.941, 22.85], [4.518, 1.835, 24.275], [4.51, 6.277, 24.275], [4.502, 10.72, 24.275], [6.07, 4.056, 24.275], [6.062, 8.499, 24.275], [6.054, 12.941, 24.275]]}, "structure_relaxed_by_DFT": {"cell_angstrom": [[4.715, 0.0, 0.0], [-0.023, 13.328, 0.0], [0.0, 0.0, 29.775]], "elements": ["B", "B", "B", "B", "B", "B", "Sc", "Sc", "Sc", "B", "B", "B", "B", "B", "B", "Sc", "Sc", "Sc", "B", "B", "B", "B", "B", "B", "Sc", "Sc", "Sc", "B", "B", "B", "B", "B", "B", "Sc", "Sc", "Sc", "B", "B", "B", "B", "B", "B", "Sc", "Sc", "Sc", "B", "B", "B", "B", "B", "B", "Sc", "Sc", "Sc", "Ga", "Ga", "Ga", "Ga", "Ga", "Ga", "Ga", "Ga", "Ga", "Ga", "Ga", "Ga", "Ga", "Ga", "Ga", "Ga", "Ga", "Ga", "Ga", "Ga", "Ga", "Ga", "Ga", "Ga", "Ga", "Ga", "Ga", "Ga", "Ga", "Ga", "Ga", "Ga", "Ga", "Ga", "Ga", "Ga"], "positions_angstrom": [[3.591, 13.23, 13.216], [1.906, 4.099, 13.205], [0.298, 8.747, 13.243], [1.335, 10.078, 13.243], [4.6, 1.243, 13.169], [2.801, 5.551, 13.31], [1.168, 12.542, 12.876], [4.188, 3.672, 12.568], [2.628, 8.096, 12.769], [2.332, 10.573, 11.918], [0.815, 1.666, 11.809], [3.847, 6.104, 11.957], [3.405, 12.071, 11.926], [1.829, 3.126, 11.811], [0.193, 7.607, 11.95], [4.68, 10.032, 11.222], [3.143, 1.119, 11.199], [1.518, 5.554, 11.235], [4.443, 12.408, 10.493], [2.881, 3.524, 10.447], [1.281, 7.958, 10.523], [2.332, 9.449, 10.512], [0.793, 0.534, 10.467], [3.899, 5.008, 10.485], [2.082, 11.849, 9.798], [0.517, 2.964, 9.752], [3.639, 7.407, 9.805], [3.379, 9.817, 9.064], [1.823, 0.932, 9.064], [0.244, 5.374, 9.064], [4.425, 11.298, 9.064], [2.868, 2.412, 9.064], [1.289, 6.855, 9.064], [1.04, 9.25, 8.363], [4.199, 0.364, 8.363], [2.619, 4.807, 8.363], [0.762, 11.668, 7.606], [3.921, 2.782, 7.606], [2.341, 7.225, 7.606], [1.804, 13.145, 7.607], [0.248, 4.26, 7.607], [3.383, 8.702, 7.607], [3.119, 11.11, 6.86], [1.563, 2.225, 6.86], [4.698, 6.668, 6.86], [4.503, 9.096, 6.289], [2.946, 0.211, 6.289], [1.367, 4.654, 6.289], [0.766, 10.481, 6.289], [3.925, 1.596, 6.289], [2.345, 6.038, 6.289], [0.547, 12.925, 5.5], [3.706, 4.04, 5.5], [2.126, 8.483, 5.5], [5.641, 2.602, 14.596], [7.071, 6.456, 15.237], [6.701, 10.642, 15.19], [8.045, 4.038, 15.208], [8.768, 8.606, 15.2], [8.061, 13.119, 15.275], [4.36, 1.758, 16.69], [4.589, 6.289, 16.681], [4.269, 10.818, 16.626], [5.997, 4.119, 16.761], [6.222, 8.481, 16.683], [5.909, 12.881, 16.678], [6.866, 4.066, 19.08], [6.858, 8.509, 19.08], [6.85, 12.951, 19.08], [8.425, 1.845, 19.08], [8.418, 6.288, 19.08], [8.41, 10.73, 19.08], [4.508, 4.066, 20.504], [4.501, 8.509, 20.504], [4.493, 12.951, 20.504], [6.068, 1.845, 20.504], [6.06, 6.288, 20.504], [6.052, 10.73, 20.504], [6.87, 1.845, 22.862], [6.862, 6.288, 22.862], [6.854, 10.73, 22.862], [8.422, 4.066, 22.862], [8.414, 8.509, 22.862], [8.406, 12.951, 22.862], [4.512, 1.845, 24.286], [4.504, 6.288, 24.286], [4.497, 10.73, 24.286], [6.064, 4.066, 24.286], [6.056, 8.509, 24.286], [6.049, 12.951, 24.286]]}, "notes_on_the_results": {"warnings": ["The first layer's atoms have moved sideways against one another by 0.6 Å in rms, so that layer has turned or rearranged under the rest of the film, and the results are for that structure. In PET-MAD this placing takes 2.32 J/m² to part, against a median of 2.32 for all 16.", "The ceramic's top, from which the height is taken, is at its highest B, and 0.22 Å above the bare face's. Of the atoms in its outer 1 Å, 5 of 6 B have risen by 0.11 to 0.22 Å, 1 of 3 Sc has risen by 0.11 Å and 1 of 3 Sc has sunk by 0.20 Å. The rest have kept their heights within 0.1 Å.", "Ga(010) is a costly face of α-Ga (1.32 J/m², against 0.75 for (100) by the same method), so it overstates how strongly gallium can hold."]}, "run_times": ["search of a film's placings with PET-MAD (90 atoms): 159 s on 16 vCPUs (AMD EPYC).", "r²SCAN+rVV10 relaxation of a slab, 6 runs (36 to 90 atoms): 27 to 408 s each on 16 vCPUs (AMD EPYC)."]}